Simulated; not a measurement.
{"formula": "Y3Pt9GaB2", "space_group": "P-3m1", "property": "plasma frequency and Fermi velocity", "method": {"name": "r²SCAN", "program": "The DFT code and BoltzTraP2 26.3.1", "known_error": "In our tests on 28 metals, its plasma frequencies missed the measured ones by 13% in the median and were mostly too high, most of all in the magnets Fe and FeSn, at 1.7 and 2.6 times the measured."}, "notes": ["BoltzTraP2 interpolated the bands from 264 irreducible k-points. The sums over the Fermi surface are at 300 K, without spin–orbit coupling. The plasma frequency is Drude's, unscreened. All electrons are taken to have one mean free path λ, which isn't calculated. Correlations that make electrons heavier are left out."], "values": {"plasma_frequency_eV": 2.12, "rms_fermi_velocity_1e5_m_per_s": 4.47, "resistivity_times_mean_free_path_1e-16_ohm_m2": 52.4, "lowest_plasma_frequency_eV": 1.98, "highest_plasma_frequency_eV": 2.37, "resistivity_times_mean_free_path_along_best_axis_1e-16_ohm_m2": 40.6, "resistivity_times_mean_free_path_along_worst_axis_1e-16_ohm_m2": 61.3}, "structure": {"cell": {"a": 5.686, "c": 9.157}, "sites": [["Y", "1a", 0, 0, 0], ["Y", "2d", "1/3", "2/3", 0.3949], ["Pt", "3e", 0.5, 0, 0], ["Pt", "6i", 0.1649, 0.8351, 0.7114], ["Ga", "1b", 0, 0, 0.5], ["B", "2d", "1/3", "2/3", 0.8502]], "relaxed_in": "r²SCAN", "starting_structure": "a calculated one from the Alexandria database"}, "ground_state": {"method": "r²SCAN", "program": "dft", "energy_above_hull_meV_per_atom": 82, "magnetic_order": "none"}, "notes_on_the_results": {"notes": ["The plasma frequency is 1.98 eV in the ab plane and 2.37 along c, with a root mean square of 2.12. On their own k-mesh, these sums have 0.15 states per eV and atom at the Fermi level.", "The resistivity times λ is 61.3 × 10⁻¹⁶ Ω m² in the ab plane and 40.6 along c, with a harmonic mean of 52.4."]}, "run_times": {"this_property": ["r²SCAN single point with band energies, 5 runs (15 atoms, 240 k-points): from 10 s (bands at 101 k-points) to 47 s (bands at 320 k-points) on 16 vCPUs (Intel Xeon), summing to 2.5 min.", "BoltzTraP2, band interpolation and Boltzmann transport, 3 runs (15 atoms, 5 bands): from 4 s (40 irreducible k-points) to 5 s (264 irreducible k-points) on 4 vCPUs (AMD EPYC), summing to 13 s.", "Together these used 40 vCPU-minutes."]}}